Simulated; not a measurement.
{"formula": "Co2HfIn", "space_group": "Fm-3m", "property": "plasma frequency and Fermi velocity", "method": {"name": "r²SCAN", "program": "The DFT code and BoltzTraP2 26.3.1", "known_error": "In our tests on 28 metals, its plasma frequencies missed the measured ones by 13% in the median and were mostly too high, most of all in the magnets Fe and FeSn, at 1.7 and 2.6 times the measured."}, "notes": ["BoltzTraP2 interpolated the bands from 1056 irreducible k-points. The sums over the Fermi surface are at 300 K, without spin–orbit coupling, averaged over magnetic domains. The plasma frequency is Drude's, unscreened. All electrons are taken to have one mean free path λ, which isn't calculated. Correlations that make electrons heavier are left out.", "These are the figures of the magnetic order that is given, and can change much with that order.", "The remaining notes are on the crystal's structure and ground state.", "r²SCAN can give a metal moments that are too large, or that the real one lacks, and can choose the wrong order."], "caution": "The crystal's structure or ground state is in some doubt; see the notes after the results.", "values": {"plasma_frequency_eV": 3.74, "rms_fermi_velocity_1e5_m_per_s": 5.54, "resistivity_times_mean_free_path_1e-16_ohm_m2": 20.3}, "structure": {"cell": {"a": 6.25}, "sites": [["Co", "8c", 0.25, 0.25, 0.25], ["Hf", "4a", 0, 0, 0], ["In", "4b", 0.5, 0.5, 0.5]], "relaxed_in": "r²SCAN", "starting_structure": "a calculated one from the Materials Project"}, "ground_state": {"method": "r²SCAN", "program": "dft", "energy_above_hull_meV_per_atom": 0, "magnetic_order": "antiferromagnetic"}, "notes_on_the_results": {"notes": ["On their own k-mesh, these sums have 0.27 states per eV and atom at the Fermi level.", "The remaining notes are on the crystal's structure and ground state.", "In its magnetic order, a distortion strains the crystal by up to 2.0%, which is averaged out in the structure that is given."]}, "run_times": {"this_property": ["r²SCAN single point with band energies, 8 runs (8 atoms, 720 k-points, spin-polarised): from 17 s (bands at 72 k-points) to 32 s (bands at 320 k-points) on 16 vCPUs (AMD EPYC), summing to 3.2 min.", "BoltzTraP2, band interpolation and Boltzmann transport, 4 runs (8 atoms, 8 bands): from 4 s (72 irreducible k-points) to 13 s (1,056 irreducible k-points) on 4 vCPUs (AMD EPYC), summing to 28 s.", "Together these used 53 vCPU-minutes."]}}